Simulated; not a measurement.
{"formula": "TlAsBr3", "space_group": "C2/m", "property": "refractive index and optical absorption", "method": {"name": "r²SCAN+rVV10 by independent particles, moved to HSE06's gap, without excitons, local fields, phonons or spin–orbit coupling", "program": "dft", "known_error": "In our tests on 54 crystals with direct gaps over 1.2 eV, it missed the refractive index measured below the gap by 3% on average, while Abbe numbers were about a quarter too high, and absorption near the edge was often only half the measured."}, "notes": ["Local fields, which are strong in a molecule or a molecular ion, would lower the index most along its bonds, and can halve the birefringence. If p, d or f levels of Tl form a band edge, spin–orbit coupling mixes them, which can brighten a weak or forbidden transition, though not one that parity forbids, and can shrink the spread between polarisations.", "The onsets share the error of HSE06's gap. In our tests on 150 semiconductors to which it gave 1 to 4 eV, HSE06 missed the measured gap by 0.3 eV on average, and was up to about 1 eV too narrow in ionic ones.", "In our tests on five halides of Tl or Pb, HSE06's gap with the coupling was 0.4 to 1.0 eV narrower than the measured one.", "Coordinates of k are in the reciprocal axes of the conventional cell.", "The remaining notes are on the crystal's structure and ground state.", "Without spin–orbit coupling, the gap in r²SCAN+rVV10 of a halide of Tl or Pb is typically about 10% too narrow."], "caution": "Some of these results are doubtful; see the notes after them.", "values": {"refractive_index_at_long_wavelengths": 2.15, "electronic_permittivity": 4.64, "refractive_index_at_589_nm": 2.3, "refractive_index_at_589_nm_by_polarisation": {"at 6° from a": 2.13, "nearly perpendicular to the ab plane": 2.26, "along b": 2.49}, "birefringence_at_long_wavelengths": 0.281, "birefringence_at_589_nm": 0.362, "abbe_number": 8.9, "onset_of_direct_absorption_at_1_per_μm_eV": 2.8, "onset_above_band_gap_eV": 0.13, "onset_of_direct_absorption_at_10_per_μm_eV": 3.34, "direct_absorption_at_589_nm_per_μm": 0, "efficiency_of_an_ideal_solar_cell_0.5_μm_thick_by_direct_absorption_percent": 6.6}, "structure": {"cell": {"a": 8.098, "b": 9.027, "c": 10.228, "beta": 103.32}, "sites": [["Tl", "4g", 0, 0.2279, 0], ["As", "4i", 0.4283, 0, 0.5947], ["Br", "4i", 0.2655, 0, 0.8897], ["Br", "8j", 0.097, 0.2978, 0.6966]], "relaxed_in": "r²SCAN+rVV10", "starting_structure": "a calculated one from the Alexandria database"}, "ground_state": {"method": "r²SCAN+rVV10", "program": "dft", "energy_above_hull_meV_per_atom": 74, "magnetic_order": "none"}, "notes_on_the_results": {"notes": ["Every transition is moved up by 0.49 eV, which makes the least direct gap 2.77 eV, as in HSE06. The band gap in HSE06 is 2.67 eV, and without phonons nothing is absorbed between the two.", "The transition across r²SCAN+rVV10's least direct gap, at a point near k = (0, 0.96, 0), is weak: its Kane energy 2|p|²/m is 0.04 eV, as a mean over polarisations. The first transition at that point whose mean Kane energy is 1 eV or more lies 0.83 eV higher.", "Some polarisation reaches 1 per μm at 2.78 eV, and at 3.06 eV all of them do, a spread of 0.28 eV. The first polarisation lies along b and the last perpendicular to the ab plane, 90° apart.", "Up to 10 eV, the mean ε₂, smoothed by 0.1 eV, has peaks of 6.2 at 4.8 eV, 5.7 at 6.0 eV, 5.2 at 7.4 eV and 3.3 at 8.8 eV.", "Sunlight (AM1.5G) offers 4.3 mA/cm² above the band gap of 2.67 eV, of which a film 500 nm thick on a mirror, with no reflection at its front, absorbs 3.0 by direct transitions. With only the radiative loss of a perfect absorber with that gap, a film's efficiency would be 6.6%.", "Spin–orbit coupling, which is left out, narrows the least direct gap by 0.07 eV, and may move the onsets by as much. The Abbe number would be lower, with the edge so near to blue light."]}, "run_times": {"this_property": ["HSE06 single point with band energies (10 atoms, 30 k-points, bands at 7 k-points): 24 s on 16 vCPUs (Intel Xeon).", "r²SCAN+rVV10 single point with independent-particle optics (10 atoms, 45 k-points, 111 bands, k·p interpolation between the k-points): 61 s on 4 vCPUs (Intel Xeon).", "r²SCAN+rVV10 single point with independent-particle optics (10 atoms, 45 k-points, 1 k-point for the optics, 22 empty bands): 33 s on 4 vCPUs (Intel Xeon).", "Together these used 13 vCPU-minutes."]}}